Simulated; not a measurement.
{"formula": "Na3Ag2IrO6", "space_group": "C2/m", "property": "Bader charges", "method": {"name": "r²SCAN, with Bader's analysis of the density", "program": "our DFT code", "known_error": "In our tests on over 100 crystals, our DFT code's and VASP's mean charges of an element differed by 0.01 e in the median, and by about 0.3 e at most, in perchlorates, where our DFT code's match a calculation with all the electrons."}, "notes": ["A Bader charge is not an oxidation state: in a salt it's usually smaller, and in an alloy it also counts how the atoms share the space.", "Our own script averages the atoms' charges, and gives any maximum of the density on a bond between two like atoms of a non-metal or metalloid to those atoms.", "Electrons between the atoms, as in an electride, count as an atom's unless the density has a maximum there.", "The values leave out spin–orbit coupling.", "The remaining notes are on the crystal's structure and ground state.", "Without a U, r²SCAN can turn an insulating oxide or halide with moments into a metal.", "The magnetic orders were compared without spin–orbit coupling, which is strong on Ir, and can change which is lowest.", "r²SCAN can give a metal moments that are too large, or that the real one lacks, and can choose the wrong order."], "structure": {"cell": {"a": 6.034, "b": 9.614, "c": 5.678, "beta": 114.71}, "sites": [["Na", "2a", 0, 0, 0], ["Na", "4g", 0, 0.3268, 0], ["Ag", "4h", 0, 0.1666, 0.5], ["Ir", "2d", 0, 0.5, 0.5], ["O", "4i", 0.2899, 0, 0.6837], ["O", "8j", 0.2029, 0.3564, 0.7306]], "relaxed_in": "r²SCAN", "starting_structure": "a calculated one, made by putting other elements into a structure from the Materials Project or the Crystallography Open Database and relaxing it with the learned potential PET-OMat"}, "values": {"mean_charges_e": {"Na": 0.87, "Ag": 0.78, "Ir": 2.21, "O": -1.07}, "mean_basin_volumes_Å3": {"Na": 8.0, "Ag": 17.1, "Ir": 10.7, "O": 13.4}}, "ground_state": {"method": "r²SCAN", "program": "our DFT code", "energy_above_hull_meV_per_atom": 56, "magnetic_order": "antiferromagnetic"}, "run_times": {"this_property": ["Our DFT code, r²SCAN single point with Bader charges (24 atoms, 300 k-points, spin-polarised): 2.5 min on 16 vCPUs (Intel Xeon)."]}}